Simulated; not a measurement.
{"formula": "LiRh3", "space_group": "Imm2", "property": "electric field gradients and quadrupole couplings", "method": {"name": "r²SCAN", "program": "dft", "known_error": "In our tests on 74 crystals, 83 quadrupole couplings of various elements lay typically 10% from the measured ones, and within 25% four times in five, though small ones can be far off."}, "notes": ["The gradients are for atoms at rest. Vzz is the tensor's principal value of largest size. A coupling is the size of eQVzz/h, for the isotope's tabulated quadrupole moment Q (Stone, IAEA, INDC(NDS)-0833, 2021). A site's number counts its element's sites in the structure's order."], "caution": "Some of these results are doubtful; see the notes after them.", "values": {"sites": {"Li": {"Vzz_1e21_V_per_m2": 0.12, "asymmetry": 0.01, "Vzz_axis": "along a (towards a neighbouring Li)", "isotope": "7Li", "quadrupole_coupling_size_MHz": 0.115, "highest_NQR_line_MHz": 0.058}, "Rh1": {"Vzz_1e21_V_per_m2": 3.68, "asymmetry": 0.63}, "Rh2": {"Vzz_1e21_V_per_m2": 3.53, "asymmetry": 0.66}}}, "structure": {"cell": {"a": 2.653, "b": 8.577, "c": 4.649}, "sites": [["Li", "2a", 0, 0, 0], ["Rh", "2b", 0, 0.5, 0.0105], ["Rh", "4d", 0, 0.2445, 0.3164]], "relaxed_in": "r²SCAN", "starting_structure": "a calculated one from the Materials Project"}, "ground_state": {"method": "r²SCAN", "program": "dft", "energy_above_hull_meV_per_atom": 0, "magnetic_order": "none"}, "notes_on_the_results": {"notes": ["At Rh1 and Rh2, a coarser mesh of k-points may change the gradient by up to a quarter, or by 0.04 × 10²¹ V/m² where it is small.", "The remaining notes are on the crystal's structure and ground state.", "Learned potentials relaxed some other structures of this formula and put them higher, and DFT didn't calculate them, so one may still be lower."]}, "run_times": {"this_property": ["r²SCAN single point with electric field gradients, 2 runs (4 atoms): 16 s (7,776 k-points) and 41 s (21,952 k-points) on 16 vCPUs (AMD EPYC)."]}}